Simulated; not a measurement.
{"material": "amorphous Sb₅₅Ge₈S₃₇", "nominal_atomic_percent": {"Ge": 8.0, "S": 37.0, "Sb": 55.0}, "how_its_cells_were_made": "A learned potential (a NEP) cooled 6 melts of about 100 atoms (starting temperature 1200 K) at 0.7 K/ps, under 0.3 GPa, and another, PET-MAD, annealed them. VASP, in r²SCAN+rVV10 without spin, then relaxed each glass's atoms and volume at 0 K. The melts were cooled under a load, which was chosen to bring six trial glasses near their measured densities. So fast a quench leaves more disorder than a real glass has, and the composition may really crystallise or unmix.", "cell": "Number 4 of 6. One cell's values scatter about the glass's.", "atoms_in_the_cell": {"Ge": 8, "S": 38, "Sb": 56}, "structure": {"method": "A learned potential's quench, last relaxed in r²SCAN+rVV10 by our DFT code.", "cubic_cell_side_angstrom": 14.294, "positions_angstrom": {"Ge": [[6.64, 10.47, 4.86], [3.17, 0.24, 10.83], [4.31, 11.31, 13.93], [9.2, 10.44, 7.3], [7.23, 0.53, 3.55], [5.94, 8.04, 13.81], [4.03, 6.08, 6.32], [2.68, 5.12, 3.18]], "S": [[3.91, 11.15, 7.99], [5.59, 12.98, 14.27], [7.32, 2.01, 5.34], [7.96, 2.09, 2.05], [3.32, 6.92, 4.36], [2.79, 4.4, 7.02], [6.98, 10.0, 7.05], [6.95, 8.36, 3.91], [5.45, 13.81, 6.47], [2.16, 11.5, 0.31], [0.86, 5.89, 10.35], [0.57, 12.02, 6.79], [4.46, 5.1, 12.21], [2.1, 8.02, 12.87], [10.7, 1.53, 4.52], [11.35, 1.36, 8.17], [4.46, 10.58, 4.44], [2.81, 5.91, 1.08], [1.15, 9.21, 9.21], [2.36, 1.18, 12.66], [4.75, 9.37, 1.01], [4.25, 7.75, 7.74], [8.11, 1.05, 12.9], [6.1, 5.23, 6.19], [9.17, 5.41, 4.65], [11.49, 12.85, 3.17], [8.2, 5.53, 12.06], [7.26, 9.12, 10.45], [5.29, 1.14, 10.95], [12.33, 4.07, 6.08], [13.93, 2.34, 10.87], [4.63, 10.54, 11.88], [8.4, 14.15, 9.5], [7.63, 3.37, 9.25], [10.4, 9.06, 5.98], [4.37, 3.59, 3.24], [2.58, 1.09, 8.8], [8.69, 10.32, 1.25]], "Sb": [[10.68, 4.29, 1.93], [4.7, 14.21, 2.9], [10.12, 8.03, 12.89], [5.44, 2.33, 8.72], [12.01, 14.11, 11.64], [6.46, 4.15, 13.24], [7.22, 3.9, 3.73], [0.62, 3.51, 3.85], [11.93, 0.83, 0.05], [4.29, 1.52, 5.33], [11.78, 13.78, 5.46], [11.48, 10.41, 13.96], [2.34, 11.96, 10.61], [0.64, 12.62, 12.88], [1.34, 1.17, 5.43], [9.28, 13.98, 0.35], [12.71, 10.68, 6.15], [4.02, 2.17, 1.2], [9.73, 8.77, 2.79], [12.63, 8.54, 1.78], [10.17, 2.89, 6.51], [9.98, 1.53, 10.35], [1.47, 13.81, 3.11], [12.17, 11.18, 9.86], [7.84, 7.14, 5.92], [9.56, 9.14, 9.72], [12.06, 6.33, 5.12], [6.4, 6.02, 1.19], [13.65, 10.11, 12.1], [0.1, 1.54, 8.55], [13.93, 4.76, 8.38], [13.62, 12.11, 2.22], [9.74, 6.49, 8.53], [14.25, 9.76, 3.84], [13.15, 5.75, 2.31], [13.76, 4.69, 13.75], [0.05, 12.86, 9.04], [4.28, 7.81, 11.74], [3.59, 12.4, 5.9], [13.13, 6.64, 11.66], [1.07, 1.9, 1.48], [9.91, 12.29, 12.39], [1.71, 3.54, 11.65], [11.54, 4.87, 10.04], [0.21, 6.79, 6.44], [2.44, 9.36, 7.12], [7.81, 9.75, 12.99], [13.18, 8.78, 8.3], [9.25, 6.59, 1.0], [7.18, 13.47, 11.55], [9.18, 13.04, 6.52], [11.18, 3.45, 13.5], [8.45, 12.3, 3.86], [7.24, 5.75, 9.82], [2.35, 8.38, 0.98], [3.72, 4.54, 9.51]]}}, "density": {"method": "The volume that VASP's r²SCAN+rVV10 gave after the learned potential's quench.", "known_error": "It was about 4% under the measured density in 32 chalcogenide glasses and films.", "g_per_cm3": 4.9}, "thermal_conductivity": {"method": "Calculated by the harmonic theory of Allen and Feldman, in r²SCAN+rVV10 without spin, by our plane-wave PAW DFT code. That relaxed the cell's atoms again at its volume, to 0.003 eV/Å, and found its force constants by perturbation theory, at 300 eV and Γ. They were interpolated to 4×4×4 wavevectors. The long-ranged forces of the Born charges are left out in this cell, where the filled and empty levels at that k-point, which may be a defect's, lie within 0.5 eV, and the levels there are smeared by 0.05 eV. A mode's diffusivity sums its couplings to the others by the heat flux, and we gave that sum's delta function a Gaussian's standard deviation of 0.42 meV, which is four spacings of the lower half of the modes. The modes have Bose–Einstein statistics, and the structure is frozen at every temperature. Anharmonicity, the long free paths of sound waves, any electrons' heat and a film's interfaces are left out.", "known_error": "It usually reads low, and it failed its check on changes. For about 35 chalcogenide glasses and films at room temperature, it gave a median of about 0.75 of the measured value, and 0.6 to 1.15 for eight in ten. Most bulk selenides read about 0.7, as did Ge₂Sb₂Te₅, the best-measured film, while one laboratory's films and two Te-rich glasses mostly read high. It followed the changes among bulk Ge–Ga–Se glasses, but among like tellurides it did worse than assuming none. Other temperatures are unchecked, and many such glasses soften or crystallise below 600 K.", "at_300_k_w_per_m_k": 0.171, "along_x_y_and_z_at_300_k_w_per_m_k": [0.173, 0.187, 0.152], "by_temperature_w_per_m_k": {"100 K": 0.153, "150 K": 0.163, "200 K": 0.167, "250 K": 0.169, "300 K": 0.171, "400 K": 0.172, "500 K": 0.172, "600 K": 0.173}}, "run_times": ["r²SCAN+rVV10 relaxation, perturbation theory and Allen–Feldman sums in our DFT code (102 atoms): 827 s on 16 vCPUs (AMD EPYC)."]}